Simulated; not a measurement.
{"formula": "LaRh2", "space_group": "Fd-3m", "property": "relaxed structure and ground state", "method": {"name": "AM05", "program": "VASP 6.6.1", "in_general": "The crystal is relaxed with density functional theory in VASP, a plane-wave PAW code, using AM05, a GGA functional, with spin. DFT starts from a learned potential's guess (PET-MAD or PET-OMat) where that lies near the starting structure, and from the starting structure too where the guess goes far. A few collinear magnetic orders are tried wherever a moment survives, and the relaxation keeps the starting symmetry unless such an order lowers it. All this is at 0 K, for perfectly ordered crystals, without zero-point energy, spin–orbit coupling, a Hubbard U or long-range dispersion forces. VASP gives the energies, forces and stresses, and our own optimiser moves the atoms and the cell, with the stress corrected for the finite cutoff."}, "structure": {"origin_choice": 2, "cell": {"a": 7.569}, "sites": [["La", "8a", 0.125, 0.125, 0.125], ["Rh", "16d", 0.5, 0.5, 0.5]], "relaxed_in": "AM05", "starting_structure": "a measured one from the Crystallography Open Database", "before_relaxation": {"space_group": "Fd-3m", "origin_choice": 2, "cell": {"a": 7.628}, "sites": [["La", "8a", 0.125, 0.125, 0.125], ["Rh", "16d", 0.5, 0.5, 0.5]]}}, "values": {"volume_Å3_per_atom": 18.07, "density_g_per_cm3": 10.56, "formation_energy_eV_per_atom": -0.652, "band_gap_eV": 0.0, "magnetic_order": "none"}, "measured": ["Measured at an unlisted temperature: a = 7.628 Å (Transactions of the Metallurgical Society of AIME 245, 1561, 1969; COD 1539384). The relaxed volume is 2.3% smaller."], "notes_on_the_results": {"notes": ["Relaxed LaRh₂: space group Fd-3m, 6 atoms in the primitive cell, 18.07 Å³ per atom, 10.56 g/cm³", "Neighbours: La has 12 Rh at 3.14 Å and 4 La at 3.28 Å. Rh has 6 Rh at 2.68 Å and 6 La at 3.14 Å [icosahedron].", "Formation energy: −0.652 eV per atom, from double hcp La (space group P6_3/mmc) and fcc Rh (space group Fm-3m).", "Magnetism: no moments. No lower state came from starting with parallel spins.", "Band gap (AM05): none, so it is a metal. The density of states at the Fermi level, averaged over about 0.1 eV, is 0.44 per eV per atom."]}, "run_times": {"this_calculation": ["The learned potential PET-MAD, first guess at the structure, which DFT may not use (6 atoms): 12 s on 4 vCPUs (AMD EPYC).", "VASP, AM05 single point, 4 runs (6 atoms): from 23 s (6×6×6 k-mesh, light settings) to 62 s (6×6×6 k-mesh, spin-polarised, light settings) on 16 vCPUs (AMD EPYC), summing to 2.6 min.", "The learned potential PET-OMat, finite-difference Hessian to precondition DFT's relaxation (6 atoms): 10 s on 4 vCPUs (AMD EPYC).", "VASP, AM05 relaxation (6 atoms, 6×6×6 k-mesh, 4 steps): 2.1 min on 16 vCPUs (AMD EPYC).", "VASP, AM05 single point with band energies (6 atoms, 432 k-points, bands at 45 k-points): 68 s on 16 vCPUs (AMD EPYC).", "Together these used 95 vCPU-minutes."]}}